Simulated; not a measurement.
{"material": "Sn on InGaAs₂(001)", "family": "semiconductors under one contact", "design": {"semiconductor": "InGaAs2", "face": "(001)", "contact": "Sn"}, "name": "Sn on InGaAs₂(001)", "semiconductor": "InGaAs2", "semiconductor_face": "(001)", "contact": "Sn", "contact_structure": "white tin", "contact_space_group": "I4_1/amd", "spin": "none, so any magnetic order is left out", "terminating_element": null, "segregated_element": null, "method": "Periodic cells of alternating semiconductor and contact, each with two interfaces and its own orientation of the contact, which takes the strain. The learned potential PET-MAD chose each cell's endings and arrangement. Our DFT code then relaxed all but the semiconductor's middle in r²SCAN (PAW, 480 eV). A barrier joins r²SCAN's Fermi level to the bulk's HSE06 band edges through the electrostatic potential in that middle, with spin–orbit coupling in the valence edge. It and the interface energy are means of the cell's two interfaces. The interface energy is against the bulk semiconductor and the strained contact, whose strain energy is the learned potential's, at the chemical potentials given, which are in the middle of any range that is left free, and against the pure element for any added atoms. That with no reservoir has each cell at the potentials that favour it least, of those that the two crystals allow with the difference between the two mixed elements held as given. A relaxation has settled once its forces are under 0.12 eV/Å and the next step promises under 0.03 eV, or once they are under 0.35 eV/Å and two steps have gained under 0.03 eV.", "check_against_measurements": {"summary": "The calculated electron barriers were compared with 84 published values, for cleanly laid metals and a few silicides on 16 semiconductors, and their difference between two semiconductors under one contact was 0.42 eV off (root mean square), or 0.38 eV without two partly finished cases. Diamond, SiC, GaN and ZnO were then set aside, as their barriers had been 0.6 to 1.2 eV off in separate checks of changing the contact, and on the other eleven it was 0.30 eV off, against 0.58 eV for predicting none, with barriers that were 0.16 eV too low on average, and nearly 0.4 eV on ZnS, ZnTe and CdTe. The difference between two contacts on one III–V crystal was worse than predicting none, and so was that between two nitrides or other such compounds on Si or Ge. On Ge, counting a later comparison, six of the seven contacts that were calculated under 0.35 eV measure 0.49 to 0.60. The ordered alloys, InAs, GaSb, AlSb, AlP, BP, BAs, BeTe, CdSe, the polar faces of CdS, compound contacts on any of these but Si and Ge, hole barriers, interface energies and the effect of changing the face are unchecked.", "properties": {"electron barrier": {"bar": "missed, with an error in a change of 0.42 eV, against a bar of 0.40 and 1.50 for predicting no change, once two partly finished cases are counted", "least_change_taken_as_resolved": "0.45 eV"}}, "failed": {"a barrier's change between two contacts on one III–V crystal": "an error in a change of 0.22 eV, against a bar of 0.40 and 0.17 for predicting no change", "a barrier's change between two nitrides or other such compounds on Si or Ge": "an error in a change of 0.36 eV, against a bar of 0.40 and 0.26 for predicting no change"}}, "notes": ["arsenic's chemical potential is against its layers as r²SCAN relaxed them, which lie much further apart than in grey arsenic", "every interface is clean and at 0 K; the search lets the outer 3 to 4 Å of each crystal mix, which for a reactive metal can take up most or all of the contact, as that may be only 11 Å thick", "the search is short and can miss the lowest arrangement, and the barriers have no image lowering or band bending", "the k-mesh is shifted to leave out the zone's centre, so states at a band's very edge aren't sampled; a negative barrier means that the Fermi level lies in the band, and its size is rough", "VASP supplied the band edges' small steps from the k-mesh to the true extrema, and the spin–orbit shift", "the two mixed elements' chemical potentials differ as the energies of formation of InAs and GaAs do, or as nearly as the contact allows", "InGaAs₂ is an ordered crystal, which stands for the alloy with equal parts"], "caution": "Some of these results are doubtful; see the notes after them.", "electron_barrier_eV": 0.01, "hole_barrier_eV": 0.51, "hse06_band_gap_eV": 0.52, "interface_energy_J_per_m2": 0.46, "interface_energy_with_no_reservoir_J_per_m2": 0.53, "values_are": "means over the cells", "cells_without_a_result": 0, "barrier_standard_error_eV": 0.1, "barrier_standard_error_is": "from the 0.14 eV by which such a contact's cells usually scatter", "chemical_potentials_against_the_elements_eV": {"In": -0.36, "Ga": -0.49, "As": -0.36, "Sn": 0.0}, "cells": [{"contact_face": "(110)", "contact_strains_percent": [-0.2, -2.2], "area_angstrom2": 103.5, "formula": "As54Ga24In25Sn63", "electron_barrier_eV": -0.08, "hole_barrier_eV": 0.59, "interface_energy_J_per_m2": 0.41, "k_mesh": [4, 2, 1], "largest_force_eV_per_angstrom": 0.065, "relaxation_settled": true, "thickest_mixed_layer_angstrom": 0.2, "contact_atoms": 63, "contact_atoms_over_3.6_angstrom_from_the_semiconductors": 50, "structure_from_the_learned_potential": {"lattice_angstrom": [[8.308, 0.0, 0.0], [0.0, 12.462, 0.0], [4.361, -2.453, 43.315]], "species": ["Sn", "Sn", "Sn", "Sn", "Sn", "Sn", "Sn", "Sn", "Sn", "Sn", "Sn", "Sn", "Sn", "Sn", "Sn", "Sn", "As", "As", "As", "As", "As", "As", "In", "In", "In", "In", "In", "In", "As", "As", "As", "As", "As", "As", "Ga", "Ga", "Ga", "Ga", "Ga", "Ga", "As", "As", "As", "As", "As", "As", "In", "In", "In", "In", "In", "In", "As", "As", "As", "As", "As", "As", "Ga", "Ga", "Ga", "Ga", "Ga", "Ga", "As", "As", "As", "As", "As", "As", "In", "In", "In", "In", "In", "In", "As", "As", "As", "As", "As", "As", "Ga", "Ga", "Ga", "Ga", "Ga", "Ga", "As", "As", "As", "As", "As", "As", "In", "In", "In", "In", "In", "In", "As", "As", "As", "As", "As", "As", "Ga", "Ga", "Ga", "Ga", "Ga", "Ga", "As", "As", "As", "As", "As", "As", "Sn", "Sn", "Sn", "Sn", "In", "Sn", "Sn", "Sn", "Sn", "Sn", "Sn", "Sn", "Sn", "Sn", "Sn", "Sn", "Sn", "Sn", "Sn", "Sn", "Sn", "Sn", "Sn", "Sn", "Sn", "Sn", "Sn", "Sn", "Sn", "Sn", "Sn", "Sn", "Sn", "Sn", "Sn", "Sn", "Sn", "Sn", "Sn", "Sn", "Sn", "Sn", "Sn", "Sn", "Sn", "Sn", "Sn", "Sn"], "cartesian_positions_angstrom": [[6.261, 4.822, -16.407], [2.044, 3.572, -16.42], [2.095, 9.716, -16.331], [6.258, 11.262, -16.412], [2.089, 0.323, -16.371], [6.226, 8.155, -16.273], [3.794, 6.54, -15.217], [7.873, 1.701, -15.268], [4.819, 1.82, -15.391], [0.766, 6.559, -15.387], [4.174, 4.117, -13.595], [8.268, 11.886, -13.444], [4.126, 8.905, -13.468], [8.335, 4.193, -13.67], [0.007, 8.869, -13.562], [4.187, 11.93, -13.56], [2.079, 4.131, -11.912], [6.24, 8.382, -11.881], [6.266, 4.192, -11.918], [2.096, 12.405, -11.89], [6.206, 12.378, -11.814], [2.052, 8.408, -11.841], [2.084, 6.247, -10.317], [6.246, 2.088, -10.309], [2.078, 2.053, -10.295], [6.234, 6.27, -10.297], [6.231, 10.361, -10.152], [2.076, 10.417, -10.166], [8.318, 6.246, -8.701], [4.165, 2.079, -8.702], [8.312, 2.073, -8.691], [4.154, 6.247, -8.7], [4.151, 10.386, -8.596], [8.312, 10.395, -8.596], [0.0, 0.021, -7.267], [8.314, 4.163, -7.315], [8.316, 8.299, -7.274], [4.163, 12.485, -7.277], [4.157, 4.161, -7.315], [4.152, 8.296, -7.269], [6.233, 0.01, -5.916], [6.236, 4.155, -5.944], [6.235, 8.299, -5.923], [2.084, 12.473, -5.922], [2.082, 4.155, -5.943], [2.079, 8.298, -5.916], [6.231, 10.385, -4.323], [6.231, 2.077, -4.323], [6.231, 6.231, -4.323], [2.077, 10.385, -4.323], [2.077, 2.077, -4.323], [2.077, 6.231, -4.323], [0.0, 10.385, -2.726], [8.308, 2.077, -2.726], [8.308, 6.231, -2.726], [4.154, 10.385, -2.726], [4.154, 2.077, -2.726], [4.154, 6.231, -2.726], [0.0, 0.0, -1.363], [8.308, 4.154, -1.363], [8.308, 8.308, -1.363], [4.154, 12.462, -1.363], [4.154, 4.154, -1.363], [4.154, 8.308, -1.363], [6.231, 0.0, 0.0], [6.231, 4.154, 0.0], [6.231, 8.308, 0.0], [2.077, 12.462, 0.0], [2.077, 4.154, 0.0], [2.077, 8.308, 0.0], [6.231, 10.385, 1.597], [6.231, 2.077, 1.597], [6.231, 6.231, 1.597], [2.077, 10.385, 1.597], [2.077, 2.077, 1.597], [2.077, 6.231, 1.597], [0.0, 10.385, 3.195], [8.308, 2.077, 3.195], [8.308, 6.231, 3.195], [4.154, 10.385, 3.195], [4.154, 2.077, 3.195], [4.154, 6.231, 3.195], [0.0, 0.0, 4.557], [8.308, 4.154, 4.557], [8.308, 8.308, 4.557], [4.154, 12.462, 4.557], [4.154, 4.154, 4.557], [4.154, 8.308, 4.557], [6.244, -0.009, 5.934], [6.244, 4.149, 5.928], [6.244, 8.307, 5.935], [2.066, 12.454, 5.931], [2.065, 4.149, 5.925], [2.066, 8.308, 5.93], [2.049, 2.073, 7.511], [2.05, 6.227, 7.51], [2.058, 10.38, 7.525], [6.25, 2.073, 7.517], [6.252, 6.224, 7.517], [6.253, 10.381, 7.535], [4.146, 2.076, 9.071], [4.146, 6.22, 9.07], [4.152, 10.378, 9.095], [-0.001, 2.069, 9.179], [0.002, 6.223, 9.179], [0.008, 10.376, 9.196], [4.143, 4.149, 10.406], [4.142, 0.008, 10.414], [4.143, 8.285, 10.415], [0.004, 4.146, 10.548], [0.026, -0.0, 10.562], [0.025, 8.29, 10.565], [6.155, 4.142, 11.851], [6.163, 8.278, 11.849], [6.164, 12.472, 11.845], [2.161, 12.464, 11.894], [2.148, 4.149, 11.885], [2.161, 8.273, 11.893], [5.74, 2.077, 13.534], [5.656, 10.376, 13.443], [5.732, 6.205, 13.533], [2.568, 2.057, 13.55], [2.477, 10.366, 13.544], [2.563, 6.231, 13.567], [8.138, 10.368, 14.862], [8.284, 6.204, 14.989], [8.305, 2.105, 14.97], [3.666, 10.366, 16.443], [3.84, 1.04, 16.478], [3.847, 7.236, 16.517], [3.869, 4.146, 16.625], [7.896, 8.356, 16.81], [8.316, 4.142, 16.957], [7.945, 12.41, 16.775], [1.883, 8.718, 18.498], [5.931, 7.165, 18.688], [1.864, 11.875, 18.517], [5.958, 10.348, 18.464], [2.013, 2.489, 18.58], [5.942, 1.055, 18.626], [2.004, 5.669, 18.67], [5.982, 4.119, 18.67], [4.08, 8.827, 20.627], [8.142, 7.304, 20.748], [4.082, -0.496, 20.652], [8.191, 10.407, 20.632], [3.936, 2.64, 20.88], [8.115, 1.085, 20.732], [3.95, 5.713, 20.943], [8.136, 4.183, 20.85], [2.082, 10.34, 22.715], [6.18, 8.811, 22.871], [2.014, 0.994, 22.821], [6.254, 11.883, 22.747], [2.002, 4.11, 22.919], [6.176, 2.536, 22.867], [2.002, 7.227, 22.932], [6.258, 5.678, 22.85], [4.147, 10.415, 24.941], [8.413, 8.847, 24.922], [4.228, 0.998, 24.861], [8.357, -0.535, 24.918], [4.187, 4.188, 25.024], [8.351, 2.629, 24.979], [4.274, 7.293, 24.978], [8.307, 5.729, 25.056]]}, "structure_relaxed_in_r2scan": {"lattice_angstrom": [[8.308, 0.0, 0.0], [0.0, 12.462, 0.0], [4.399, -2.448, 43.414]], "species": ["Sn", "Sn", "Sn", "Sn", "Sn", "Sn", "Sn", "Sn", "Sn", "Sn", "Sn", "Sn", "Sn", "Sn", "Sn", "Sn", "As", "As", "As", "As", "As", "As", "In", "In", "In", "In", "In", "In", "As", "As", "As", "As", "As", "As", "Ga", "Ga", "Ga", "Ga", "Ga", "Ga", "As", "As", "As", "As", "As", "As", "In", "In", "In", "In", "In", "In", "As", "As", "As", "As", "As", "As", "Ga", "Ga", "Ga", "Ga", "Ga", "Ga", "As", "As", "As", "As", "As", "As", "In", "In", "In", "In", "In", "In", "As", "As", "As", "As", "As", "As", "Ga", "Ga", "Ga", "Ga", "Ga", "Ga", "As", "As", "As", "As", "As", "As", "In", "In", "In", "In", "In", "In", "As", "As", "As", "As", "As", "As", "Ga", "Ga", "Ga", "Ga", "Ga", "Ga", "As", "As", "As", "As", "As", "As", "Sn", "Sn", "Sn", "Sn", "In", "Sn", "Sn", "Sn", "Sn", "Sn", "Sn", "Sn", "Sn", "Sn", "Sn", "Sn", "Sn", "Sn", "Sn", "Sn", "Sn", "Sn", "Sn", "Sn", "Sn", "Sn", "Sn", "Sn", "Sn", "Sn", "Sn", "Sn", "Sn", "Sn", "Sn", "Sn", "Sn", "Sn", "Sn", "Sn", "Sn", "Sn", "Sn", "Sn", "Sn", "Sn", "Sn", "Sn"], "cartesian_positions_angstrom": [[6.267, 4.839, -16.413], [2.066, 3.573, -16.467], [2.129, 9.667, -16.31], [6.275, 11.28, -16.36], [2.068, 0.314, -16.354], [6.243, 8.153, -16.278], [3.845, 6.534, -15.197], [7.807, 1.744, -15.362], [4.756, 1.833, -15.412], [0.875, 6.559, -15.448], [4.171, 4.108, -13.576], [8.269, 11.916, -13.49], [4.11, 8.901, -13.454], [8.327, 4.216, -13.7], [0.006, 8.844, -13.574], [4.168, 11.945, -13.554], [2.064, 4.12, -11.899], [6.24, 8.357, -11.873], [6.274, 4.198, -11.9], [2.079, 12.423, -11.878], [6.208, 12.401, -11.823], [2.039, 8.386, -11.821], [2.085, 6.23, -10.312], [6.251, 2.093, -10.309], [2.073, 2.054, -10.278], [6.227, 6.261, -10.275], [6.234, 10.364, -10.186], [2.074, 10.419, -10.185], [8.319, 6.241, -8.683], [4.169, 2.075, -8.689], [8.306, 2.072, -8.67], [4.146, 6.243, -8.675], [4.154, 10.385, -8.604], [8.308, 10.394, -8.598], [-0.002, 0.015, -7.27], [8.312, 4.16, -7.31], [8.314, 8.3, -7.281], [4.162, 12.478, -7.284], [4.156, 4.155, -7.313], [4.15, 8.301, -7.274], [6.23, 0.007, -5.912], [6.233, 4.155, -5.936], [6.233, 8.302, -5.92], [2.082, 12.47, -5.919], [2.08, 4.154, -5.935], [2.076, 8.302, -5.912], [6.231, 10.385, -4.323], [6.231, 2.077, -4.323], [6.231, 6.231, -4.323], [2.077, 10.385, -4.323], [2.077, 2.077, -4.323], [2.077, 6.231, -4.323], [0.0, 10.385, -2.726], [8.308, 2.077, -2.726], [8.308, 6.231, -2.726], [4.154, 10.385, -2.726], [4.154, 2.077, -2.726], [4.154, 6.231, -2.726], [0.0, 0.0, -1.363], [8.308, 4.154, -1.363], [8.308, 8.308, -1.363], [4.154, 12.462, -1.363], [4.154, 4.154, -1.363], [4.154, 8.308, -1.363], [6.231, 0.0, 0.0], [6.231, 4.154, 0.0], [6.231, 8.308, 0.0], [2.077, 12.462, 0.0], [2.077, 4.154, 0.0], [2.077, 8.308, 0.0], [6.231, 10.385, 1.597], [6.231, 2.077, 1.597], [6.231, 6.231, 1.597], [2.077, 10.385, 1.597], [2.077, 2.077, 1.597], [2.077, 6.231, 1.597], [0.0, 10.385, 3.195], [8.308, 2.077, 3.195], [8.308, 6.231, 3.195], [4.154, 10.385, 3.195], [4.154, 2.077, 3.195], [4.154, 6.231, 3.195], [0.0, 0.0, 4.557], [8.308, 4.154, 4.557], [8.308, 8.308, 4.557], [4.154, 12.462, 4.557], [4.154, 4.154, 4.557], [4.154, 8.308, 4.557], [6.241, -0.004, 5.928], [6.241, 4.152, 5.924], [6.242, 8.31, 5.927], [2.068, 12.457, 5.919], [2.067, 4.151, 5.913], [2.068, 8.309, 5.918], [2.05, 2.075, 7.512], [2.049, 6.227, 7.51], [2.054, 10.383, 7.525], [6.252, 2.075, 7.53], [6.254, 6.23, 7.526], [6.257, 10.384, 7.541], [4.14, 2.081, 9.066], [4.142, 6.22, 9.058], [4.148, 10.379, 9.08], [0.009, 2.077, 9.168], [0.007, 6.226, 9.166], [0.012, 10.382, 9.186], [4.14, 4.154, 10.42], [4.142, 0.007, 10.412], [4.14, 8.286, 10.412], [0.017, 4.152, 10.55], [0.028, 0.007, 10.558], [0.029, 8.294, 10.559], [6.175, 4.149, 11.823], [6.174, 8.261, 11.815], [6.173, 12.482, 11.818], [2.154, 12.474, 11.89], [2.145, 4.164, 11.884], [2.154, 8.283, 11.888], [5.706, 2.091, 13.507], [5.614, 10.368, 13.379], [5.705, 6.197, 13.519], [2.61, 2.075, 13.554], [2.448, 10.377, 13.538], [2.605, 6.242, 13.59], [8.086, 10.341, 14.841], [8.283, 6.202, 14.955], [8.303, 2.09, 14.935], [3.667, 10.34, 16.407], [3.738, 1.012, 16.459], [3.782, 7.239, 16.474], [3.829, 4.149, 16.529], [7.898, 8.324, 16.816], [8.293, 4.132, 16.943], [7.945, 12.41, 16.762], [1.89, 8.718, 18.499], [5.899, 7.164, 18.672], [1.866, 11.844, 18.518], [5.998, 10.363, 18.411], [2.006, 2.532, 18.538], [5.903, 1.056, 18.572], [2.021, 5.613, 18.641], [5.951, 4.127, 18.623], [4.112, 8.827, 20.682], [8.171, 7.3, 20.759], [4.096, -0.519, 20.693], [8.154, 10.424, 20.682], [3.937, 2.615, 20.913], [8.149, 1.127, 20.652], [3.938, 5.729, 21.035], [8.096, 4.208, 20.903], [2.096, 10.356, 22.697], [6.175, 8.78, 22.943], [1.995, 0.999, 22.882], [6.263, 11.86, 22.758], [1.978, 4.116, 22.937], [6.202, 2.494, 22.909], [1.992, 7.24, 23.001], [6.253, 5.64, 22.927], [4.143, 10.438, 24.993], [8.426, 8.851, 25.036], [4.223, 1.019, 24.906], [8.408, -0.544, 24.951], [4.225, 4.2, 25.087], [8.382, 2.623, 25.017], [4.288, 7.335, 25.084], [8.358, 5.709, 25.138]]}}, {"contact_face": "(110)", "contact_strains_percent": [4.3, -0.2], "area_angstrom2": 69.0, "formula": "As30Ga16In14Sn40", "electron_barrier_eV": 0.09, "hole_barrier_eV": 0.42, "interface_energy_J_per_m2": 0.51, "rough_electron_barriers_at_the_semiconductors_upper_and_lower_faces_from_the_field_in_its_middle_eV": [-0.05, 0.24], "k_mesh": [4, 4, 1], "largest_force_eV_per_angstrom": 0.098, "relaxation_settled": true, "thickest_mixed_layer_angstrom": 0.5, "contact_atoms": 40, "contact_atoms_over_3.6_angstrom_from_the_semiconductors": 29, "structure_from_the_learned_potential": {"lattice_angstrom": [[-8.308, 0.0, 0.0], [-4.154, -8.308, 0.0], [-2.805, -2.16, 39.494]], "species": ["Sn", "Sn", "Sn", "Sn", "Sn", "Sn", "Sn", "Sn", "Sn", "Sn", "In", "As", "As", "As", "In", "Ga", "Ga", "Ga", "Ga", "As", "As", "As", "As", "In", "In", "In", "In", "As", "As", "As", "As", "Ga", "Ga", "Ga", "Ga", "As", "As", "As", "As", "In", "In", "In", "In", "As", "As", "As", "As", "Ga", "Ga", "Ga", "Ga", "As", "As", "As", "As", "In", "In", "In", "In", "As", "As", "As", "As", "Ga", "Ga", "Ga", "Ga", "As", "As", "As", "Sn", "Sn", "Sn", "Sn", "Sn", "Sn", "Sn", "Sn", "Sn", "Sn", "Sn", "Sn", "Sn", "Sn", "Sn", "Sn", "Sn", "Sn", "Sn", "Sn", "Sn", "Sn", "Sn", "Sn", "Sn", "Sn", "Sn", "Sn", "Sn", "Sn"], "cartesian_positions_angstrom": [[-3.916, -2.649, -13.406], [-7.993, -4.381, -13.223], [-7.956, -7.828, -13.146], [-3.873, -6.185, -13.608], [-7.993, -1.283, -13.32], [-2.222, -4.534, -11.612], [-5.58, -4.358, -11.442], [-5.503, -7.877, -11.489], [-2.023, -2.053, -10.142], [-6.193, -1.692, -10.303], [-9.55, -7.136, -10.696], [-7.88, -6.274, -8.692], [-4.147, -1.957, -8.549], [-8.219, -2.138, -8.564], [-5.093, -6.215, -8.982], [-8.285, -4.272, -7.278], [-4.202, -4.154, -7.379], [-4.08, 0.119, -7.2], [-0.005, 0.037, -7.361], [-2.113, -4.178, -5.99], [-6.221, -4.153, -5.907], [-6.236, 0.032, -5.961], [-2.015, -0.007, -5.879], [-10.385, -6.231, -4.323], [-6.231, -6.231, -4.323], [-6.231, -2.077, -4.323], [-2.077, -2.077, -4.323], [-8.308, -6.231, -2.726], [-4.154, -6.231, -2.726], [-4.154, -2.077, -2.726], [-8.308, -2.077, -2.726], [-8.308, -4.154, -1.363], [-4.154, -4.154, -1.363], [-4.154, 0.0, -1.363], [0.0, 0.0, -1.363], [-2.077, -4.154, 0.0], [-6.231, -4.154, 0.0], [-6.231, 0.0, 0.0], [-2.077, 0.0, 0.0], [-10.385, -6.231, 1.597], [-6.231, -6.231, 1.597], [-6.231, -2.077, 1.597], [-2.077, -2.077, 1.597], [-8.308, -6.231, 3.195], [-4.154, -6.231, 3.195], [-4.154, -2.077, 3.195], [-8.308, -2.077, 3.195], [-8.308, -4.154, 4.557], [-4.154, -4.154, 4.557], [-4.154, 0.0, 4.557], [0.0, 0.0, 4.557], [-2.079, -4.17, 5.926], [-6.233, -4.151, 5.926], [-6.223, -0.005, 5.935], [-2.079, -0.005, 5.937], [-10.373, -6.238, 7.527], [-6.243, -6.222, 7.514], [-2.091, -2.097, 7.513], [-6.22, -2.082, 7.526], [-8.316, -2.046, 9.123], [-4.159, -6.28, 9.126], [-4.15, -2.129, 9.145], [-8.302, -6.195, 9.145], [-8.252, -4.08, 10.5], [-4.098, -4.246, 10.501], [-4.231, -0.009, 10.441], [-0.116, -0.012, 10.532], [-2.212, -0.016, 11.823], [-10.312, -4.132, 11.915], [-6.158, -4.202, 11.917], [-6.31, -0.016, 12.064], [-6.786, -6.284, 13.453], [-2.631, -2.054, 13.46], [-9.694, -6.119, 13.672], [-5.537, -2.217, 13.672], [-5.374, -6.625, 16.0], [-1.218, -1.68, 16.01], [-5.502, 0.003, 16.197], [-9.665, -4.823, 16.264], [-5.483, -3.507, 16.262], [-3.107, -6.576, 18.014], [-7.358, -5.084, 18.022], [-3.177, -3.123, 18.004], [-7.228, -1.69, 18.008], [-3.078, 0.049, 17.809], [-5.141, -8.401, 19.998], [-9.285, -6.779, 20.159], [-5.13, -5.044, 20.098], [-0.975, -3.326, 20.122], [-5.102, -1.697, 20.18], [-7.052, 0.005, 22.086], [-6.941, -6.682, 22.011], [-2.797, -4.968, 22.035], [-6.955, -3.29, 22.126], [-2.829, -1.595, 22.151], [-0.606, -1.926, 24.313], [-9.169, -8.431, 24.248], [-4.746, -6.661, 24.096], [-8.851, -5.22, 24.021], [-4.654, -3.444, 24.123]]}, "structure_relaxed_in_r2scan": {"lattice_angstrom": [[-8.308, 0.0, 0.0], [-4.154, -8.308, 0.0], [-2.738, -2.079, 39.549]], "species": ["Sn", "Sn", "Sn", "Sn", "Sn", "Sn", "Sn", "Sn", "Sn", "Sn", "In", "As", "As", "As", "In", "Ga", "Ga", "Ga", "Ga", "As", "As", "As", "As", "In", "In", "In", "In", "As", "As", "As", "As", "Ga", "Ga", "Ga", "Ga", "As", "As", "As", "As", "In", "In", "In", "In", "As", "As", "As", "As", "Ga", "Ga", "Ga", "Ga", "As", "As", "As", "As", "In", "In", "In", "In", "As", "As", "As", "As", "Ga", "Ga", "Ga", "Ga", "As", "As", "As", "Sn", "Sn", "Sn", "Sn", "Sn", "Sn", "Sn", "Sn", "Sn", "Sn", "Sn", "Sn", "Sn", "Sn", "Sn", "Sn", "Sn", "Sn", "Sn", "Sn", "Sn", "Sn", "Sn", "Sn", "Sn", "Sn", "Sn", "Sn", "Sn", "Sn"], "cartesian_positions_angstrom": [[-3.842, -2.632, -13.478], [-8.014, -4.464, -13.176], [-7.998, -7.789, -13.136], [-3.949, -6.179, -13.639], [-7.966, -1.335, -13.316], [-2.301, -4.466, -11.6], [-5.539, -4.443, -11.448], [-5.524, -7.852, -11.494], [-2.0, -2.014, -10.108], [-6.161, -1.69, -10.354], [-9.561, -7.072, -10.652], [-7.852, -6.27, -8.68], [-4.148, -1.952, -8.548], [-8.168, -2.149, -8.571], [-5.04, -6.21, -8.982], [-8.289, -4.28, -7.278], [-4.219, -4.16, -7.384], [-4.081, 0.122, -7.196], [0.004, 0.031, -7.387], [-2.115, -4.173, -5.982], [-6.229, -4.148, -5.893], [-6.236, 0.028, -5.95], [-2.007, -0.011, -5.88], [-10.385, -6.231, -4.323], [-6.231, -6.231, -4.323], [-6.231, -2.077, -4.323], [-2.077, -2.077, -4.323], [-8.308, -6.231, -2.726], [-4.154, -6.231, -2.726], [-4.154, -2.077, -2.726], [-8.308, -2.077, -2.726], [-8.308, -4.154, -1.363], [-4.154, -4.154, -1.363], [-4.154, 0.0, -1.363], [0.0, 0.0, -1.363], [-2.077, -4.154, 0.0], [-6.231, -4.154, 0.0], [-6.231, 0.0, 0.0], [-2.077, 0.0, 0.0], [-10.385, -6.231, 1.597], [-6.231, -6.231, 1.597], [-6.231, -2.077, 1.597], [-2.077, -2.077, 1.597], [-8.308, -6.231, 3.195], [-4.154, -6.231, 3.195], [-4.154, -2.077, 3.195], [-8.308, -2.077, 3.195], [-8.308, -4.154, 4.557], [-4.154, -4.154, 4.557], [-4.154, 0.0, 4.557], [0.0, 0.0, 4.557], [-2.081, -4.169, 5.919], [-6.236, -4.151, 5.92], [-6.224, -0.005, 5.928], [-2.083, -0.004, 5.932], [-10.376, -6.238, 7.529], [-6.255, -6.223, 7.52], [-2.101, -2.097, 7.516], [-6.222, -2.083, 7.528], [-8.324, -2.039, 9.109], [-4.168, -6.295, 9.113], [-4.157, -2.136, 9.141], [-8.313, -6.194, 9.145], [-8.27, -4.075, 10.485], [-4.113, -4.256, 10.484], [-4.264, -0.014, 10.455], [-0.128, -0.016, 10.544], [-2.235, -0.021, 11.814], [-10.337, -4.132, 11.884], [-6.182, -4.208, 11.88], [-6.335, -0.023, 12.085], [-6.809, -6.278, 13.437], [-2.659, -2.068, 13.453], [-9.734, -6.1, 13.646], [-5.581, -2.254, 13.646], [-5.306, -6.657, 15.929], [-1.13, -1.636, 15.928], [-5.633, -0.019, 16.181], [-9.675, -4.776, 16.235], [-5.518, -3.527, 16.259], [-3.055, -6.533, 18.063], [-7.363, -5.126, 18.032], [-3.187, -3.075, 18.011], [-7.203, -1.701, 18.119], [-3.094, 0.058, 17.685], [-5.121, -8.389, 19.907], [-9.23, -6.842, 20.159], [-5.103, -5.053, 20.072], [-0.952, -3.306, 20.21], [-5.068, -1.722, 20.212], [-7.079, 0.038, 22.122], [-6.913, -6.626, 22.066], [-2.744, -5.011, 22.016], [-6.957, -3.298, 22.166], [-2.742, -1.519, 22.152], [-0.577, -1.898, 24.351], [-9.128, -8.5, 24.204], [-4.713, -6.663, 24.18], [-8.854, -5.24, 24.16], [-4.563, -3.402, 24.139]]}}], "notes_on_the_results": {"notes": ["in cell 1 the two interfaces together are rich in the semiconductor's anions, as the search could choose among a face's endings and add atoms; a real contact with fewer to draw on could have another barrier", "at electron barriers under 0.17 eV the Fermi level is inside r²SCAN's own conduction band, whose electrons may hold the barrier up", "the search could add or remove atoms at the chemical potentials given, as if from a reservoir, and the interface energy includes what that gained; had the two crystals been their only source, with pure elements left over or the alloy's proportions shifted, the same cells would give 0.53 J/m², or less if those elements reacted in turn", "in cell 1 the thin contact has sheared, changed its structure or lost its order, as most atoms in its middle have left its crystal's sites, and the interface energy includes what that gained", "along (001) this ordered alloy is a stack of pure planes, and the search tried only three of each face's four endings, so which parent compound's layer meets the contact, and a surplus of up to a plane, may come from that limit or from only a slight preference", "the calculated gap is 0.2 to 0.4 eV narrower than the measured one"]}, "run_times": ["structure search with the learned potential PET-MAD, 2 runs (100 to 166 atoms): 282 to 636 s each on 16 vCPUs (AMD EPYC, Intel Xeon).", "r²SCAN relaxation in our DFT code (166 atoms): 148 s on 60 vCPUs (AMD EPYC).", "r²SCAN single point in our DFT code (166 atoms): 296 s on 60 vCPUs (AMD EPYC).", "r²SCAN relaxation in our DFT code (100 atoms): 109 s on 16 vCPUs (AMD EPYC).", "r²SCAN single point in our DFT code (100 atoms): 160 s on 16 vCPUs (Intel Xeon)."]}